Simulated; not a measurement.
{"formula": "LaNi5", "space_group": "P6/mmm", "property": "a first look at the mean thermal expansion and, from orthorhombic up, each axis's", "method": {"name": "quasi-harmonic phonons in a learned potential, starting from the crystal as relaxed in r²SCAN", "program": "the learned potential PET-OMat", "settings": {"potential": "PET-OMat"}, "run_in": "PET-OMat", "by_quantity": ["bulk modulus: PET-OMat, Reuss's bound at 300 K, on a structure that the potential relaxed and DFT didn't", "Grüneisen parameter: PET-OMat, quasi-harmonic to first order, on a structure that the potential relaxed and DFT didn't, at 300 K", "heat capacity: PET-OMat, quasi-harmonic to first order, at constant pressure, on a structure that the potential relaxed and DFT didn't, at 300 K", "linear thermal expansion: PET-OMat, quasi-harmonic to first order, on a structure that the potential relaxed and DFT didn't, at 300 K; a mean over directions", "mean linear thermal expansion: PET-OMat, quasi-harmonic to first order, on a structure that the potential relaxed and DFT didn't; a mean over directions"], "in_general": "The potential, not DFT, relaxes the crystal, whose phonons are calculated with it pulled and pushed. Grüneisen's relation gives the expansion, at the volume of 0 K. A potential's phonons can change erratically with strain. Which axis expands most is often wrong. The potential gives the forces and stresses. Our own scripts relax the crystal and take its compliance and force constants by finite differences, phonopy interpolates those, and the scripts sum over the modes.", "caveats": ["This first-order formula was chosen here over the full quasi-harmonic one because it matched measured expansions better, and this crystal may have been among those compared."]}, "caution": "Some of these results are doubtful; see the notes after them.", "structure": {"cell": {"a": 4.96, "c": 3.938}, "sites": [["La", "1a", 0, 0, 0], ["Ni", "2c", "1/3", "2/3", 0], ["Ni", "3g", 0.5, 0, 0.5]], "relaxed_in": "r²SCAN", "starting_structure": "a measured one from the Crystallography Open Database"}, "values": {"mean_linear_thermal_expansion_at_300_K_by_a_learned_potential_in_10⁻⁶/K": 11.9, "mean_linear_thermal_expansion_from_300_to_1000_K_by_a_learned_potential_in_10⁻⁶/K": 12.4, "mean_Grüneisen_parameter_at_300_K_by_a_learned_potential": 1.7, "thermal_pressure_coefficient_at_300_K_by_a_learned_potential_in_MPa/K": 4.67, "Reuss_bulk_modulus_at_300_K_by_a_learned_potential_in_GPa": "127.5 (and 134.0 at 0 K without vibrations)", "heat_capacity_at_constant_pressure_at_300_K_by_a_learned_potential_in_J/(K·mol_of_atoms)": 24.0, "thermal_expansion_along_a_at_300_K_by_a_learned_potential_in_10⁻⁶/K": 14.7, "thermal_expansion_along_b_at_300_K_by_a_learned_potential_in_10⁻⁶/K": 14.7, "thermal_expansion_along_c_at_300_K_by_a_learned_potential_in_10⁻⁶/K": 6.1}, "notes_on_the_results": {"notes": ["Thermal expansion, quasi-harmonic to first order, in the learned potential PET-OMat, which learned PBE. The potential itself relaxed the crystal, to 14.20 Å³ per atom, and every value here is for that structure, which DFT didn't relax. The phonons are on a dense mesh, with the crystal pulled and pushed a little. The axes are those of its cell in P6/mmm, with a = 4.98 and c = 3.96 Å. The values along them are very unsure: the length of our pulls alone can part two equivalent directions by 10 × 10⁻⁶/K, as it did when hcp Zr was treated as orthorhombic. It leaves out electrons, spins, defects, melting and other changes of phase, and any anharmonicity beyond the modes' shift with strain. PET-OMat takes no spins as input, and learned mostly from parallel ones.", "At 300 K the mean linear coefficient is 11.9 × 10⁻⁶/K: 14.7 across c and 6.1 along c. The mean coefficient is 7.7 at 100 K, 11.0 at 200 K, 12.2 at 400 K, 12.3 at 500 K, 12.5 at 700 K and 12.6 at 1000 K, and averages 12.4 from 300 to 1000 K. The modes and the stiffness are kept as at 0 K, so a real crystal's coefficient usually rises further when hot.", "At 300 K the coefficient is the mean Grüneisen parameter, 1.70, times the heat capacity, 2.74 J/(K cm³), over three times the bulk modulus, 131.4 GPa by Reuss's bound, all at the volume that zero-point motion gives at 0 K. The first two multiply to the thermal pressure coefficient, by which the pressure rises at fixed volume: 4.67 MPa/K.", "The lowest third of the modes, at 94 cm⁻¹ on average and with 62% of their kinetic energy on Ni, have a Grüneisen parameter of 1.35, and add 3.3 × 10⁻⁶/K to the mean coefficient. For the middle third (156 cm⁻¹, 89% on Ni) those are 1.66 and 3.9, and for the highest (238 cm⁻¹, 99% on Ni) 2.14 and 4.7.", "If the cell were held, the thermal pressure would grow by 4.89 across c and 4.11 along c, in MPa/K. The compliances that turn that into strain, at the volume of 0 K, are S₁₁ + S₁₂ = 4.39, S₁₃ = −1.65 and S₃₃ = 5.41 per TPa.", "Zero-point motion changes the static crystal's volume by +0.47%, and warming to 300 K by a further +0.74%. That takes the bulk modulus from the static crystal's 134.0 GPa to 127.5. The heat capacity at 300 K is 23.6 J/(K·mol of atoms) at constant volume, and 24.0 at constant pressure."], "on_the_method": {"caveats": ["The phonons are on a dense mesh, with the crystal pulled and pushed a little. The axes are those of its cell in P6/mmm, with a = 4.98 and c = 3.96 Å. The values along them are very unsure: the length of our pulls alone can part two equivalent directions by 10 × 10⁻⁶/K, as it did when hcp Zr was treated as orthorhombic. It leaves out electrons, spins, defects, melting and other changes of phase, and any anharmonicity beyond the modes' shift with strain."]}}, "run_times": {"this_calculation": ["The learned potential PET-OMat, relaxation (6 atoms): 14 s on 4 vCPUs (AMD EPYC).", "The learned potential PET-OMat, relaxation, and quasi-harmonic phonons in supercells (6-atom unit cell): 63 s on 4 vCPUs (AMD EPYC).", "Together these used 5.1 vCPU-minutes."]}}